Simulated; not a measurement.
{"formula": "CaHPO4", "space_group": "P1", "property": "surface energy and band edges", "of": {"face": "(0 1 1)", "terminations": ["half a plane of O, with O at 0.54 Å, CaHPO (out of Ca2H2P2O) at 1.23 Å, O at 2.16 Å and O at 2.35 Å beneath it as cut", "O, with O at 0.48 Å, CaHP (out of Ca2H2P2O) at 1.08 Å, O at 1.36 Å, O at 2.10 Å, half a plane of O at 2.32 Å and O at 2.96 Å beneath it as cut"]}, "method": {"name": "r²SCAN on a slab", "program": "dft"}, "notes": ["The cut isn't flat, but goes round some atoms.", "The cut breaks 17.7 Ca–O (2.27 to 2.58 Å) bonds per nm², for the two new faces together.", "The slab's two sides differ, so its energy and stress are their means, and any pair of numbers is in the order of the terminations.", "The slab is bare and stoichiometric. A learned potential (PET-OMat) chose its cut.", "The remaining notes are on the crystal's structure and ground state.", "The gap in r²SCAN is typically 20 to 30% too narrow, by our tests."], "caution": "Some of these results are doubtful; see the notes after them.", "structure": {"cell": {"a": 6.63, "b": 6.913, "c": 7.003, "alpha": 75.92, "beta": 83.64, "gamma": 88.43}, "sites": [["Ca", "1a", 0, 0, 0], ["Ca", "1a", 0.1229, 0.4108, 0.5453], ["Ca", "1a", 0.395, 0.8995, 0.6055], ["Ca", "1a", 0.7236, 0.5485, 0.939], ["H", "1a", 0.3056, 0.2559, 0.218], ["H", "1a", 0.5622, 0.7005, 0.2961], ["H", "1a", 0.6759, 0.2366, 0.8138], ["H", "1a", 0.8261, 0.1736, 0.3173], ["P", "1a", 0.1833, 0.5012, 0.986], ["P", "1a", 0.5034, 0.9983, 0.0608], ["P", "1a", 0.6124, 0.4059, 0.4768], ["P", "1a", 0.9389, 0.9171, 0.5476], ["O", "1a", 0.0389, 0.6697, 0.0111], ["O", "1a", 0.0494, 0.0586, 0.6408], ["O", "1a", 0.0682, 0.3559, 0.9012], ["O", "1a", 0.0823, 0.7486, 0.5205], ["O", "1a", 0.2293, 0.3877, 0.2053], ["O", "1a", 0.3497, 0.9857, 0.9214], ["O", "1a", 0.3826, 0.5702, 0.8622], ["O", "1a", 0.4075, 0.0442, 0.252], ["O", "1a", 0.444, 0.2551, 0.5583], ["O", "1a", 0.5018, 0.6173, 0.4319], ["O", "1a", 0.6444, 0.816, 0.1], ["O", "1a", 0.6621, 0.177, 0.9615], ["O", "1a", 0.7299, 0.3813, 0.2838], ["O", "1a", 0.7374, 0.8486, 0.6676], ["O", "1a", 0.7601, 0.4045, 0.6313], ["O", "1a", 0.8982, 0.0382, 0.3293]], "relaxed_in": "r²SCAN", "starting_structure": "a calculated one from the Materials Project", "slab": {"atoms": 84, "thickness_A": 16.4, "surface_cell": {"a": 6.63, "b": 8.56, "gamma": 93.9}}}, "values": {"mean_surface_energy_J_per_m2": null, "ionisation_energy_eV": null, "electron_affinity_eV": null}, "ground_state": {"method": "r²SCAN", "program": "dft", "energy_above_hull_meV_per_atom": 0, "magnetic_order": "none"}, "notes_on_the_results": {"notes": ["As cut, the slab has an electric field inside, from a polar cut or from charge that passes between its sides, and it wasn't relaxed. Another termination of this face needn't have one. Such a field tilts a slab's levels, and makes its energy depend on its thickness. So its figures are unreliable, and none is given as a value.", "The remaining notes are on the crystal's structure and ground state.", "Learned potentials relaxed some other structures of this formula and put them higher, and DFT didn't calculate them, so one may still be lower."], "on_the_method": {"known_error": "None applies, since it gives no value."}}, "run_times": {"this_property": ["The learned potential PET-OMat, first guess at the structure, which DFT may not use (28 atoms): 19 s on 4 vCPUs (AMD EPYC).", "The learned potential PET-OMat, screening and relaxations of candidate slabs, 6 runs (at most 128 atoms): from 3.4 min (1 face) to 19 min (15 faces) on 16 vCPUs, summing to 53 min.", "r²SCAN single point, 18 runs: from 11 s (28 atoms, 45 k-points) to 9.4 min (168 atoms, 36 k-points, cell with vacuum) on 16 vCPUs (AMD EPYC), summing to 43 min.", "r²SCAN single point (28 atoms, 48 k-points): 7 s on 16 vCPUs (AMD EPYC).", "r²SCAN single point, 2 runs (28 atoms): 16 s (36 k-points) and 47 s (48 k-points) on 4 vCPUs.", "r²SCAN single point with band energies, 2 runs (28 atoms, bands at 1 k-point): 20 s (3×3×3 k-mesh) and 21 s (24 k-points) on 4 vCPUs (AMD EPYC).", "HSE06 single point (28 atoms, 3×3×3 k-mesh): 22 s on 16 vCPUs (AMD EPYC).", "Together these used 26 vCPU-hours.", "These runs were for 7 cuts of its faces together."]}}